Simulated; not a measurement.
{"formula": "YIn2GaBr6", "space_group": "R3", "property": "refractive index and optical absorption", "method": {"name": "r²SCAN+rVV10 by independent particles, moved to HSE06's gap, without excitons, local fields, phonons or spin–orbit coupling", "program": "dft", "known_error": "In our tests on 54 crystals with direct gaps over 1.2 eV, it missed the refractive index measured below the gap by 3% on average, while Abbe numbers were about a quarter too high, and absorption near the edge was often only half the measured."}, "notes": ["The onsets share the error of HSE06's gap. In our tests on 31 oxides and halides of Zn, Cd, Ga, In, Ge, Sn or Sb, HSE06's gap was nearly always narrower than the measured one, by 0.55 eV on average.", "Coordinates of k are in the reciprocal axes of the conventional cell.", "The remaining notes are on the crystal's structure and ground state.", "The gap of a halide in r²SCAN+rVV10 is typically 25 to 35% too narrow, by our tests."], "caution": "Some of these results are doubtful; see the notes after them.", "structure": {"cell": {"a": 8.076, "c": 18.182}, "sites": [["Y", "3a", 0, 0, 0], ["In", "3a", 0, 0, 0.2306], ["In", "3a", 0, 0, 0.7131], ["Ga", "3a", 0, 0, 0.4888], ["Br", "9b", 0.0475, 0.6356, 0.7626], ["Br", "9b", 0.0795, 0.3443, 0.5878]], "relaxed_in": "r²SCAN+rVV10", "starting_structure": "a calculated one from the Alexandria database"}, "values": {"refractive_index_at_long_wavelengths": 2.11, "electronic_permittivity": 4.47, "refractive_index_at_589_nm": 2.22, "refractive_index_at_589_nm_by_polarisation": {"across c": 2.25, "along c": 2.17}, "birefringence_at_long_wavelengths": 0.069, "birefringence_at_589_nm": 0.081, "abbe_number": 14, "onset_of_direct_absorption_at_1_per_μm_eV": 3.79, "onset_above_band_gap_eV": 0.23, "onset_of_direct_absorption_at_10_per_μm_eV": 4.0, "direct_absorption_at_589_nm_per_μm": 0, "efficiency_of_an_ideal_solar_cell_0.5_μm_thick_by_direct_absorption_percent": 0.4}, "ground_state": {"method": "r²SCAN+rVV10", "program": "dft", "energy_above_hull_meV_per_atom": 79, "magnetic_order": "none"}, "notes_on_the_results": {"notes": ["Every transition is moved up by 0.52 eV, which makes the least direct gap 3.58 eV, as in HSE06. That is also its band gap, to within 0.02 eV.", "The transition across r²SCAN+rVV10's least direct gap, at the zone-boundary point k = (0, 0, 1.5), is forbidden or nearly so: its Kane energy 2|p|²/m is under 0.01 eV. The first transition at that point whose mean Kane energy is 1 eV or more lies 0.44 eV higher.", "The polarisations' onsets lie close together: their spread, from where one reaches 1 per μm to where all do, is 0.01 eV.", "Up to 11 eV, the mean ε₂, smoothed by 0.1 eV, has peaks of 6.0 at 4.4 eV and 10 at 5.8 eV.", "Spin–orbit coupling, which is left out, narrows the band gap by 0.05 eV, and may move the onsets by as much.", "The remaining notes are on the crystal's structure and ground state.", "The crystal's relaxation moved far from the starting structure."]}, "run_times": {"this_property": ["HSE06 single point with band energies (10 atoms, 16 k-points, bands at 4 k-points): 25 s on 16 vCPUs (Intel Xeon).", "r²SCAN+rVV10 single point with independent-particle optics (10 atoms, 4×4×4 k-mesh, 110 bands, k·p interpolation between the k-points): 89 s on 4 vCPUs (Intel Xeon).", "r²SCAN+rVV10 single point with independent-particle optics (10 atoms, 4×4×4 k-mesh, 1 k-point for the optics, 30 empty bands): 61 s on 4 vCPUs (Intel Xeon).", "Together these used 17 vCPU-minutes."]}}